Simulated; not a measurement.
{"formula": "Ba4Mg6F19", "space_group": "I23", "property": "electric field gradients and quadrupole couplings", "method": {"name": "r²SCAN", "program": "dft", "known_error": "In our tests on 74 crystals, 83 quadrupole couplings of various elements lay typically 10% from the measured ones, and within 25% four times in five, though small ones can be far off."}, "notes": ["The gradients are for atoms at rest. Vzz is the tensor's principal value of largest size. A coupling is the size of eQVzz/h, for the isotope's tabulated quadrupole moment Q (Stone, IAEA, INDC(NDS)-0833, 2021). A site's number counts its element's sites in the structure's order."], "caution": "Some of these results are doubtful; see the notes after them.", "structure": {"cell": {"a": 9.458}, "sites": [["Ba", "8c", 0.1666, 0.1666, 0.1666], ["Mg", "12e", 0.1577, 0.5, 0], ["F", "2a", 0, 0, 0], ["F", "12d", 0.3575, 0, 0], ["F", "24f", 0.0255, 0.2922, 0.6578]], "relaxed_in": "r²SCAN", "starting_structure": "a calculated one from the Alexandria database"}, "values": {"sites": {"Ba": {"Vzz_1e21_V_per_m2": 5.22, "asymmetry": 0.0, "isotope": "137Ba", "quadrupole_coupling_size_MHz": 29.8, "highest_NQR_line_MHz": 14.9}, "Mg": {"Vzz_1e21_V_per_m2": 0.25, "asymmetry": 0.28, "Vzz_axis": "along ⟨100⟩", "isotope": "25Mg", "quadrupole_coupling_size_MHz": 1.22, "highest_NQR_line_MHz": 0.36}, "F1": {"Vzz_1e21_V_per_m2": 0.0}, "F2": {"Vzz_1e21_V_per_m2": -3.12, "asymmetry": 0.06}, "F3": {"Vzz_1e21_V_per_m2": 2.64, "asymmetry": 0.14}}}, "ground_state": {"method": "r²SCAN", "program": "dft", "energy_above_hull_meV_per_atom": 56, "magnetic_order": "none"}, "notes_on_the_results": {"notes": ["At Ba, F2 and F3, a coarser mesh of k-points may change the gradient by up to a quarter, or by 0.04 × 10²¹ V/m² where it is small.", "The remaining notes are on the crystal's structure and ground state.", "The ground state's Fermi level lies about 0.8 eV above a gap of about 7.6 eV, with 1 electron between them for every 29 atoms.", "In our runs, under 1% of the halogen-rich crystals that began from a measured structure were metals without moments. So the real crystal may distort, split its valences or take moments, and have a gap, though HSE06 seldom opened one in such a metal's own structure."]}, "run_times": {"this_property": ["r²SCAN single point with electric field gradients (29 atoms, 256 k-points): 18 s on 16 vCPUs (AMD EPYC).", "r²SCAN single point with electric field gradients (29 atoms, 5×5×5 k-mesh): 24 s on 4 vCPUs (AMD EPYC).", "Together these used 6.4 vCPU-minutes."]}}